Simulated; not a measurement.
{"formula": "Ba(SeH)F", "space_group": "Amm2", "property": "refractive index and optical absorption", "method": {"name": "r²SCAN by independent particles, moved to HSE06's gap, without excitons, local fields, phonons or spin–orbit coupling", "program": "dft", "known_error": "In our tests on 54 crystals with direct gaps over 1.2 eV, it missed the refractive index measured below the gap by 3% on average, while Abbe numbers were about a quarter too high, and absorption near the edge was often only half the measured."}, "notes": ["The onsets share the error of HSE06's gap. In our tests on 150 semiconductors to which it gave 1 to 4 eV, HSE06 missed the measured gap by 0.3 eV on average, and was up to about 1 eV too narrow in ionic ones.", "The remaining notes are on the crystal's structure and ground state.", "The gap in r²SCAN is typically 20 to 30% too narrow, by our tests."], "values": {"refractive_index_at_long_wavelengths": 1.87, "electronic_permittivity": 3.49, "refractive_index_at_589_nm": 1.92, "refractive_index_at_589_nm_by_polarisation": {"along a": 1.9, "along b": 1.93, "along c": 1.91}, "birefringence_at_long_wavelengths": 0.019, "birefringence_at_589_nm": 0.028, "abbe_number": 25, "onset_of_direct_absorption_at_1_per_μm_eV": 3.82, "onset_above_band_gap_eV": 0.04, "onset_of_direct_absorption_at_10_per_μm_eV": 5.02, "direct_absorption_at_589_nm_per_μm": 0, "efficiency_of_an_ideal_solar_cell_0.5_μm_thick_by_direct_absorption_percent": 0.2}, "structure": {"cell": {"a": 5.07, "b": 4.473, "c": 7.579}, "sites": [["Ba", "2a", 0, 0, 0], ["H", "2b", 0.5, 0, 0.4441], ["Se", "2b", 0.5, 0, 0.6382], ["F", "2a", 0, 0, 0.3323]], "relaxed_in": "r²SCAN", "starting_structure": "a calculated one from the Alexandria database"}, "ground_state": {"method": "r²SCAN", "program": "dft", "energy_above_hull_meV_per_atom": 28, "magnetic_order": "none"}, "notes_on_the_results": {"notes": ["Every transition is moved up by 0.56 eV, which makes the least direct gap 3.78 eV, as in HSE06. That is also its band gap.", "The transition across r²SCAN's least direct gap, at Γ, is allowed: its Kane energy 2|p|²/m is 2.22 eV, as a mean over polarisations (0.00 along a, 6.7 along b and 0.00 along c).", "Some polarisation reaches 1 per μm at 3.78 eV, and at 5.10 eV all of them do, a spread of 1.32 eV. By axis, it is first reached at 5.10 eV along a, 3.78 eV along b and 4.67 eV along c.", "Up to 11 eV, the mean ε₂, smoothed by 0.1 eV, has peaks of 2.9 at 5.8 eV, 6.5 at 6.7 eV and 3.4 at 10.2 eV."]}, "run_times": {"this_property": ["HSE06 single point with band energies (4 atoms, 84 k-points, bands at 1 k-point): 6 s on 16 vCPUs (Intel Xeon).", "r²SCAN single point with independent-particle optics (4 atoms, 180 k-points, 40 bands, k·p interpolation between the k-points): 30 s on 4 vCPUs (Intel Xeon).", "r²SCAN single point with independent-particle optics (4 atoms, 180 k-points, 1 k-point for the optics, 14 empty bands): 18 s on 4 vCPUs (Intel Xeon).", "Together these used 4.8 vCPU-minutes."]}}